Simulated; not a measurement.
{"formula": "V6Mn2Al", "space_group": "C2/m", "property": "altermagnetism and spin splitting", "method": {"name": "r²SCAN", "program": "dft", "known_error": "Its classing of a given order agreed with a second analysis for all 137 antiferromagnets in our tests, so it is as sure as the calculated order and structure."}, "notes": ["The remaining notes are on the crystal's structure and ground state.", "r²SCAN can give a metal moments that are too large, or that the real one lacks, and can choose the wrong order."], "structure": {"cell": {"a": 9.364, "b": 3.006, "c": 8.967, "beta": 108.85}, "sites": [["V", "4i", -0.0033, 0, 0.3315], ["V", "4i", 0.3229, 0, 0.113], ["V", "4i", 0.3359, 0, 0.4473], ["Mn", "4i", 0.3309, 0, 0.7704], ["Al", "2a", 0, 0, 0]], "relaxed_in": "r²SCAN", "starting_structure": "a calculated one from the Alexandria database"}, "values": {"is_altermagnet": false, "largest_spin_moment_within_a_sphere_μB": 2.58}, "ground_state": {"method": "r²SCAN", "program": "dft", "energy_above_hull_meV_per_atom": 77, "magnetic_order": "antiferromagnetic"}, "notes_on_the_results": {"notes": ["In the calculated order, spins are opposed in all of the Mn–V2 pairs at 2.53 Å and in all of the V2–V2 pairs at 2.54 Å. An element's sites are numbered as they come in the structure. The real crystal's pattern can be another.", "It isn't an altermagnet, since a translation takes one spin's atoms to the other's, which makes the two spins' bands the same at every k-point. None of the orders that were searched is one."]}}